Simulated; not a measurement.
{"material": "amorphous SiO₂/largely crystalline HfO₂ with an oxide layer of 75% La and 25% Rb", "family": "dipole layers between amorphous silica and largely crystalline hafnia", "design": {"dopant": "Rb", "codopant": "La", "share": 75}, "added_cations_1e14_per_cm2": {"La": 5.44, "Rb": 1.81}, "method": "Learned potentials made this structure. NEP89 quenched the two films, and PET-MAD relaxed them, and then, with every mass set to 25 u, melted the middle of the stack at 5000 K, held it at 3200 K for 4.5 ps, cooled it to 1400 K in 9 ps and then to 100 K, and relaxed it. r²SCAN at 500 eV (PAW, Γ point, dipole correction) then relaxed it for up to 12 steps, towards 0.12 eV/Å. Atoms tagged 0 stayed where the potentials put them, and those tagged 2 moved as one body. The undoped stacks' and crystalline oxides' values were calculated beforehand in the DFT code, with the same PAW files. A threshold shift is the vacuum step of a blank, which is the same stack with a layer of HfO₂, less this stack's.", "check_against_measurements": "This method missed its check: for six elements, differences between mean shifts were 0.32 V off, where 0.25 was allowed and predicting no change gives 0.44. That supports a large change's direction, and not its size. The other quantities are unchecked. No measured shift was compared for Rb.", "limits": "There is no silicon channel, gate metal or fixed charge, and the layer was put at the interface by hand. The potentials have no explicit long-range electrostatics. PET-MAD's energies favour large dipoles more than r²SCAN's do, so it probably exaggerates differences between layers. The slab's free faces can set its gap. The melt's height is fixed by an assumed volume for each oxide, which the added thickness mostly repeats.", "note": "This is one small glass. Its step scatters from glass to glass by 0.6 to 1.2 V, depending on the layer, so only the mean of many is a prediction. A state's shares are as the DFT code divides it among the atoms, and another division would give other shares.", "zero_of_the_shifts": "The blank only adds HfO₂ to HfO₂, which should shift nothing, yet its vacuum step lies 0.26 ± 0.05 V from that of the stack with no layer, for an unknown cause. So the zero of these shifts is unsure by about that much, and those from the blank were mostly more negative than the measured ones.", "threshold_shift_of_all_cells_V": {"mean": -1.153, "standard_error": 0.085, "cells": 126, "mean_from_the_stack_with_no_layer": -0.885}, "r2SCAN": {"vacuum_step_hafnia_less_silica_eV": -0.419, "slab_gap_eV": 4.233, "highest_filled_state_shares": {"O": 0.93, "Si": 0.06, "Hf": 0.0, "La": 0.0, "Rb": 0.0}, "lowest_empty_state_shares": {"O": 0.55, "Si": 0.05, "Hf": 0.15, "La": 0.23, "Rb": 0.02}, "threshold_shift_V": -0.636, "largest_force_left_eV_per_angstrom": 0.095, "dopants": {"La": {"effective_coordination_number": 5.32, "oxygen_bond_angstrom": 2.433, "share_of_its_oxygens_on_Si": 0.12, "share_of_its_oxygens_on_Hf": 0.88}, "Rb": {"effective_coordination_number": 5.61, "oxygen_bond_angstrom": 2.863, "share_of_its_oxygens_on_Si": 0.91, "share_of_its_oxygens_on_Hf": 0.18}}, "Si_O_Si_bridges": 45, "oxygens_on_one_Si": 6, "O_O_bonds": 0}, "structure_from_the_learned_potentials": {"cell_angstrom": [10.5, 10.5, 30.0], "elements": "O Si O O O Si Si Si Si O O Si O O Si O O Si O O O Si O O O O O Si Si Si O O O O O Si O Si O Si O O O Si Si O O O Si Si O O Si O Si O O O O O O Si O O Si O O O O O O Si Hf O O Hf O Hf O Hf O O Hf O Hf O O O O O Hf Hf Hf O O Hf O O O Hf O Hf O Hf O O O O Hf Hf Hf Hf O Hf O O O Hf O O O O O Hf O Hf O O O O Hf O O O O Hf O O O O O Hf O O O O O La O Rb O La O La O O O Rb La La O La", "tags": "000101101000011110101101111000110100010111000001100111101000011001010111222211211122221111112221221122221111221112222112212122111112211121222211111111111111111111", "positions_angstrom": [[9.705, 2.914, 5.515], [5.353, 4.503, 6.926], [2.316, 9.972, 6.04], [6.238, 3.594, 10.788], [0.91, 6.389, 7.856], [9.392, 5.719, 12.379], [6.054, 10.375, 11.794], [0.956, 6.766, 6.256], [1.876, 6.682, 13.1], [6.154, 0.969, 8.121], [7.594, 1.298, 5.953], [10.492, 2.656, 8.665], [0.578, 3.699, 7.57], [7.879, 8.618, 10.235], [4.985, 2.587, 11.102], [1.439, 7.346, 10.183], [1.65, 9.964, 10.58], [9.18, 1.547, 6.292], [5.472, 10.104, 10.285], [6.654, 5.392, 6.546], [1.333, 3.614, 11.902], [1.136, 8.562, 11.22], [1.204, 1.643, 9.043], [10.067, 8.794, 11.658], [8.572, 6.079, 13.729], [5.53, 1.443, 12.116], [10.03, 9.198, 18.114], [7.882, 5.614, 7.552], [3.874, 9.891, 6.576], [2.011, 6.292, 9.041], [0.394, 6.24, 12.653], [6.396, 6.244, 10.217], [5.508, 2.968, 6.409], [2.896, 5.801, 12.184], [10.183, 0.298, 5.942], [0.75, 9.684, 6.505], [4.953, 0.424, 5.874], [7.811, 7.068, 9.892], [9.308, 1.839, 7.89], [2.56, 4.445, 11.349], [9.659, 0.129, 9.932], [3.87, 3.559, 11.691], [0.666, 5.363, 5.433], [6.073, 1.426, 6.556], [3.725, 6.947, 6.739], [9.153, 5.271, 6.707], [5.13, 4.514, 8.547], [2.311, 4.888, 9.794], [10.334, 2.973, 11.682], [10.303, 4.247, 6.248], [4.221, 5.457, 6.281], [9.993, 3.221, 10.073], [0.718, 0.145, 9.431], [7.714, 10.467, 11.842], [6.321, 4.706, 9.63], [3.804, 10.355, 8.14], [10.149, 1.601, 12.396], [2.442, 7.147, 5.803], [4.506, 8.368, 6.501], [0.769, 9.697, 8.138], [0.193, 8.203, 6.039], [8.462, 5.752, 15.369], [8.416, 4.139, 15.693], [7.91, 7.113, 8.202], [4.909, 0.551, 9.09], [2.007, 8.265, 12.588], [7.689, 4.542, 8.773], [4.351, 1.896, 9.79], [3.37, 6.848, 8.335], [5.476, 9.401, 12.904], [8.834, 6.33, 10.957], [8.866, 9.691, 10.974], [0.862, 6.604, 24.128], [0.854, 2.602, 22.56], [0.862, 5.127, 22.744], [4.36, 1.35, 24.141], [6.447, 6.581, 20.211], [3.038, 8.901, 17.659], [2.612, 5.453, 24.56], [10.33, 7.25, 18.015], [4.228, 4.515, 15.977], [9.72, 6.354, 16.263], [6.11, 4.013, 23.034], [6.112, 0.201, 24.567], [0.858, 1.346, 24.14], [7.858, 10.38, 22.746], [7.652, 10.393, 19.202], [4.542, 4.612, 18.962], [2.532, 5.047, 20.894], [7.88, 2.777, 19.567], [8.282, 2.99, 17.393], [5.545, 2.862, 19.619], [7.861, 6.602, 24.131], [4.357, 7.85, 22.553], [0.86, 10.382, 22.739], [0.695, 9.789, 20.071], [2.609, 2.643, 24.515], [7.855, 2.603, 22.555], [9.308, 9.383, 20.93], [7.6, 8.369, 19.992], [6.113, 7.893, 24.508], [7.86, 1.351, 24.139], [4.361, 10.378, 22.752], [2.61, 4.011, 23.039], [9.752, 4.473, 20.932], [1.727, 0.062, 18.538], [0.773, 5.294, 18.748], [5.958, 2.378, 17.67], [6.11, 9.265, 23.036], [9.609, 9.267, 23.025], [4.443, 0.068, 20.445], [4.246, 2.658, 16.578], [4.551, 10.062, 18.542], [4.361, 6.598, 24.136], [2.604, 7.896, 24.506], [9.603, 2.647, 24.517], [7.856, 7.853, 22.546], [0.724, 5.963, 20.64], [3.76, 1.939, 19.782], [9.611, 5.458, 24.558], [4.36, 5.126, 22.745], [10.259, 1.18, 20.215], [9.611, 7.898, 24.496], [4.416, 5.984, 20.391], [4.357, 2.599, 22.555], [2.609, 9.264, 23.031], [2.61, 9.743, 20.937], [4.57, 1.135, 15.385], [7.528, 4.847, 18.211], [5.985, 9.207, 20.95], [7.907, 5.033, 20.13], [9.612, 0.203, 24.556], [6.11, 5.451, 24.559], [0.995, 7.768, 19.802], [4.493, 8.543, 16.302], [8.227, 1.058, 20.642], [2.606, 0.201, 24.559], [3.912, 7.29, 19.026], [7.86, 5.13, 22.743], [0.862, 7.852, 22.542], [6.107, 2.644, 24.51], [9.608, 4.015, 23.04], [6.114, 4.258, 20.968], [9.086, 6.756, 19.748], [1.7, 7.38, 17.256], [2.129, 9.868, 16.044], [2.378, 2.81, 17.186], [1.409, 2.761, 19.381], [8.279, 1.175, 16.491], [7.854, 2.144, 13.735], [6.079, 1.308, 20.8], [6.514, 10.188, 17.164], [7.061, 6.471, 15.644], [3.659, 9.736, 14.419], [7.094, 8.141, 18.08], [2.297, 6.567, 14.609], [10.191, 2.648, 17.727], [5.608, 6.364, 13.201], [1.964, 5.216, 16.449], [5.708, 6.332, 17.39], [9.321, 4.116, 12.326], [0.216, 0.511, 16.756]]}, "structure_after_r2SCAN": {"cell_angstrom": [10.5, 10.5, 30.0], "elements": "O Si O O O Si Si Si Si O O Si O O Si O O Si O O O Si O O O O O Si Si Si O O O O O Si O Si O Si O O O Si Si O O O Si Si O O Si O Si O O O O O O Si O O Si O O O O O O Si Hf O O Hf O Hf O Hf O O Hf O Hf O O O O O Hf Hf Hf O O Hf O O O Hf O Hf O Hf O O O O Hf Hf Hf Hf O Hf O O O Hf O O O O O Hf O Hf O O O O Hf O O O O Hf O O O O O Hf O O O O O La O Rb O La O La O O O Rb La La O La", "tags": "000101101000011110101101111000110100010111000001100111101000011001010111222211211122221111112221221122221111221112222112212122111112211121222211111111111111111111", "positions_angstrom": [[9.705, 2.914, 5.515], [5.353, 4.503, 6.926], [2.316, 9.972, 6.04], [6.182, 3.648, 10.796], [0.91, 6.389, 7.856], [9.289, 5.834, 12.346], [5.979, 10.424, 11.817], [0.956, 6.766, 6.256], [1.768, 6.771, 13.125], [6.154, 0.969, 8.121], [7.594, 1.298, 5.953], [10.492, 2.656, 8.665], [0.578, 3.699, 7.57], [7.836, 8.673, 10.198], [4.926, 2.634, 11.07], [1.413, 7.361, 10.156], [1.616, 9.988, 10.563], [9.18, 1.547, 6.292], [5.444, 10.115, 10.293], [6.654, 5.392, 6.546], [1.242, 3.64, 11.934], [1.086, 8.582, 11.177], [1.204, 1.643, 9.043], [10.023, 8.84, 11.63], [8.332, 6.283, 13.559], [5.487, 1.503, 12.078], [9.49, 9.668, 17.967], [7.882, 5.614, 7.552], [3.874, 9.891, 6.576], [2.011, 6.292, 9.041], [0.282, 6.33, 12.691], [6.39, 6.281, 10.19], [5.508, 2.968, 6.409], [2.771, 5.808, 12.262], [10.183, 0.298, 5.942], [0.75, 9.684, 6.505], [4.953, 0.424, 5.874], [7.795, 7.121, 9.866], [9.308, 1.839, 7.89], [2.478, 4.47, 11.395], [9.617, 0.157, 9.909], [3.786, 3.565, 11.68], [0.666, 5.363, 5.433], [6.073, 1.426, 6.556], [3.725, 6.947, 6.739], [9.153, 5.271, 6.707], [5.13, 4.514, 8.547], [2.282, 4.907, 9.828], [10.228, 3.06, 11.658], [10.303, 4.247, 6.248], [4.221, 5.457, 6.281], [9.978, 3.286, 10.035], [0.68, 0.157, 9.422], [7.642, 10.46, 11.87], [6.32, 4.737, 9.626], [3.804, 10.355, 8.14], [9.979, 1.678, 12.322], [2.442, 7.147, 5.803], [4.506, 8.368, 6.501], [0.769, 9.697, 8.138], [0.193, 8.203, 6.039], [8.08, 6.094, 15.216], [7.988, 4.494, 15.549], [7.91, 7.113, 8.202], [4.909, 0.551, 9.09], [1.96, 8.314, 12.531], [7.689, 4.542, 8.773], [4.339, 1.916, 9.751], [3.37, 6.848, 8.335], [5.29, 9.528, 12.923], [8.861, 6.392, 10.863], [8.809, 9.74, 10.969], [0.305, 7.151, 23.952], [0.297, 3.149, 22.384], [0.305, 5.674, 22.569], [3.803, 1.897, 23.965], [5.904, 7.083, 19.974], [2.549, 9.374, 17.489], [2.055, 6.0, 24.385], [9.804, 7.722, 17.841], [3.896, 4.833, 15.838], [9.29, 6.747, 16.106], [5.553, 4.56, 22.858], [5.555, 0.748, 24.391], [0.302, 1.894, 23.964], [7.301, 10.927, 22.57], [7.102, 10.902, 19.034], [3.994, 5.082, 18.732], [1.997, 5.521, 20.725], [7.349, 3.275, 19.424], [7.783, 3.403, 17.262], [5.019, 3.345, 19.459], [7.304, 7.15, 23.955], [3.8, 8.398, 22.377], [0.303, 10.929, 22.563], [0.146, 10.247, 19.892], [2.052, 3.19, 24.339], [7.298, 3.15, 22.379], [8.746, 9.894, 20.759], [7.064, 8.87, 19.797], [5.556, 8.44, 24.332], [7.302, 1.898, 23.963], [3.804, 10.925, 22.576], [2.053, 4.558, 22.863], [9.2, 4.981, 20.761], [1.225, 0.489, 18.371], [0.259, 5.767, 18.605], [5.483, 2.783, 17.535], [5.553, 9.812, 22.86], [9.052, 9.814, 22.849], [3.9, 0.562, 20.277], [3.787, 3.008, 16.421], [4.027, 10.553, 18.373], [3.804, 7.145, 23.96], [2.047, 8.443, 24.33], [9.046, 3.194, 24.341], [7.299, 8.4, 22.37], [0.18, 6.453, 20.483], [3.234, 2.421, 19.602], [9.054, 6.005, 24.383], [3.802, 5.674, 22.57], [9.731, 1.65, 20.04], [9.054, 8.445, 24.32], [3.885, 6.436, 20.174], [3.8, 3.146, 22.38], [2.052, 9.811, 22.855], [2.063, 10.246, 20.764], [4.236, 1.476, 15.25], [7.043, 5.316, 18.02], [5.457, 9.72, 20.767], [7.368, 5.533, 19.944], [9.054, 0.75, 24.38], [5.554, 5.998, 24.383], [0.442, 8.238, 19.645], [4.051, 8.96, 16.165], [7.675, 1.537, 20.487], [2.049, 0.748, 24.384], [3.374, 7.725, 18.787], [7.303, 5.677, 22.567], [0.306, 8.399, 22.366], [5.55, 3.191, 24.334], [9.051, 4.562, 22.864], [5.537, 4.791, 20.778], [8.545, 7.248, 19.573], [1.151, 7.917, 17.101], [1.711, 10.344, 15.838], [1.911, 3.239, 17.016], [0.86, 3.207, 19.278], [7.82, 1.607, 16.325], [7.627, 2.427, 13.638], [5.538, 1.811, 20.65], [5.996, 10.671, 16.961], [6.678, 6.838, 15.393], [3.298, 10.077, 14.272], [6.637, 8.618, 17.864], [2.13, 6.814, 14.638], [9.688, 3.091, 17.601], [5.403, 6.68, 13.007], [1.687, 5.663, 16.572], [5.289, 6.809, 17.169], [9.242, 4.228, 12.289], [-0.255, 0.972, 16.605]]}, "run_times": ["melt and quench of 2 cells with the learned potential PET-MAD, 64 runs (162 atoms): 1,971 to 5,144 s each on 4 vCPUs (AMD EPYC, Intel Xeon).", "r²SCAN relaxation, 126 runs (162 atoms): 99 to 1,410 s each on 16 vCPUs (AMD EPYC, Intel Xeon).", "HSE06 single point, 4 runs (162 atoms): 381 to 1,614 s each on 16 vCPUs (AMD EPYC, Intel Xeon)."]}